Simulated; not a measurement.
{"material": "amorphous Si₅₅H₄₅ at 1.650 g/cm³", "nominal_atomic_percent": {"H": 45.0, "Si": 55.0}, "how_its_cells_were_made": "Learned potentials (NEPs) cooled 6 melts of about 147 atoms (starting temperature 2300 to 2500 K) at 5 to 330 K/ps, at the stated density. Of several coolings of each, the amorphous one of lowest energy was annealed by the learned potential PET-MAD. The amorphous ones were 6 from NEP89. VASP, in r²SCAN+rVV10 without spin, then relaxed each glass's atoms at 0 K. Springs hindered gas molecules from forming while it was hot. The density is an input. So fast a quench leaves far more dangling bonds than a real film has, and the composition may really crystallise or unmix.", "cell": "Number 5 of 6. One cell's values scatter about the glass's.", "atoms_in_the_cell": {"H": 66, "Si": 80}, "structure": {"method": "A learned potential's quench, last relaxed in r²SCAN+rVV10 by our DFT code.", "cubic_cell_side_angstrom": 13.254, "positions_angstrom": {"H": [[11.8, 4.54, 3.32], [12.02, 10.43, 5.25], [0.41, 7.32, 11.18], [10.21, 0.27, 10.86], [1.71, 5.76, 3.12], [4.14, 6.2, 4.28], [7.34, 8.6, 9.91], [5.85, 2.46, 1.66], [9.39, 11.46, 10.04], [8.35, 6.96, 4.92], [2.38, 9.61, 5.66], [8.27, 2.6, 0.67], [9.32, 9.66, 0.42], [10.27, 1.52, 0.6], [12.33, 3.17, 7.86], [10.85, 10.79, 7.33], [3.44, 7.89, 13.1], [11.46, 12.37, 11.82], [11.71, 7.79, 5.91], [10.36, 7.05, 3.51], [10.93, 8.58, 11.93], [11.53, 12.98, 9.41], [8.76, 7.62, 11.76], [6.26, 10.3, 8.68], [11.68, 12.68, 4.73], [3.89, 4.32, 0.43], [10.07, 4.34, 4.5], [4.04, 10.16, 7.36], [11.55, 8.66, 8.6], [5.91, 0.73, 1.4], [10.39, 3.04, 6.45], [9.11, 4.31, 2.74], [1.99, 6.05, 13.01], [11.49, 6.0, 11.57], [1.43, 1.18, 1.07], [9.28, 8.67, 5.36], [3.26, 4.36, 5.04], [7.85, 12.74, 8.91], [2.45, 11.57, 3.3], [2.55, 11.0, 1.0], [4.67, 6.42, 12.84], [6.31, 7.93, 0.68], [1.45, 5.32, 9.79], [12.58, 1.88, 9.75], [13.14, 4.93, 13.15], [7.05, 6.8, 10.81], [9.22, 8.65, 7.97], [7.13, 12.49, 6.3], [12.72, 4.43, 10.24], [11.08, 7.13, 1.22], [3.92, 9.39, 3.26], [11.37, 2.61, 12.45], [11.58, 0.05, 1.93], [0.25, 12.73, 12.59], [8.63, 10.99, 8.24], [8.53, 3.42, 9.14], [11.83, 10.47, 10.19], [12.75, 11.31, 3.11], [13.21, 4.97, 6.54], [12.3, 2.6, 1.97], [11.27, 10.66, 0.15], [12.93, 8.53, 3.95], [0.8, 2.42, 11.44], [0.07, 8.91, 12.98], [0.33, 6.52, 5.06], [10.98, 5.44, 7.41]], "Si": [[3.67, 1.49, 12.38], [0.18, 3.55, 6.92], [3.49, 10.99, 13.1], [5.55, 3.2, 2.93], [2.25, 1.37, 4.75], [2.18, 7.63, 8.31], [5.47, 6.7, 3.85], [8.55, 5.26, 1.74], [6.54, 9.19, 1.46], [0.57, 13.03, 7.54], [3.29, 10.24, 8.66], [10.24, 3.19, 11.66], [9.65, 8.65, 11.16], [8.86, 10.86, 11.29], [7.09, 6.43, 5.52], [5.95, 1.74, 8.65], [6.2, 1.78, 4.69], [11.36, 4.92, 10.55], [9.37, 10.93, 3.39], [2.06, 3.13, 11.83], [10.2, 8.1, 8.94], [3.05, 12.65, 11.5], [10.29, 0.16, 1.16], [5.73, 1.97, 11.22], [7.36, 0.61, 12.12], [5.72, 11.99, 6.11], [8.54, 3.84, 13.13], [5.71, 3.03, 6.65], [8.63, 13.07, 2.73], [2.62, 0.95, 7.11], [11.98, 0.5, 6.11], [8.54, 1.27, 4.66], [9.45, 11.25, 7.04], [2.9, 1.19, 1.42], [8.87, 9.28, 1.78], [1.02, 10.77, 8.15], [5.79, 11.1, 0.37], [0.77, 8.68, 11.68], [4.58, 11.8, 9.94], [4.03, 6.52, 7.33], [8.54, 9.96, 5.34], [6.18, 9.74, 5.54], [13.25, 2.16, 4.99], [4.4, 5.9, 9.57], [12.8, 3.46, 3.08], [3.21, 2.86, 3.07], [9.14, 1.3, 10.74], [5.97, 7.85, 6.96], [10.5, 11.76, 12.76], [4.0, 8.23, 10.0], [5.34, 9.0, 3.47], [9.88, 7.17, 2.1], [1.35, 4.76, 0.13], [6.61, 5.52, 10.21], [5.11, 5.14, 0.17], [4.65, 13.14, 7.95], [2.3, 3.19, 7.84], [8.21, 0.91, 8.64], [2.6, 4.36, 9.89], [13.05, 7.89, 5.29], [1.59, 4.43, 2.45], [3.08, 8.91, 12.07], [0.07, 10.41, 10.28], [6.24, 5.31, 2.2], [12.84, 0.42, 9.57], [0.74, 12.47, 11.21], [6.41, 12.73, 2.0], [6.63, 11.72, 11.48], [1.35, 9.06, 6.62], [7.57, 4.39, 6.46], [6.16, 8.86, 9.06], [8.21, 4.8, 8.65], [9.4, 3.36, 5.38], [11.62, 11.22, 4.06], [10.3, 5.81, 8.68], [6.53, 4.03, 11.95], [3.77, 4.37, 6.45], [3.0, 12.96, 3.28], [9.52, 0.32, 6.63], [5.22, 12.97, 4.04]]}}, "density": {"method": "It's an input.", "g_per_cm3": 1.65}, "pressure": {"method": "The static pressure at that density, in r²SCAN+rVV10 by our DFT code.", "known_error": "It was within 1.5 GPa of VASP's in 19 films. It depends on the quench, and isn't a prediction of a deposited film's stress.", "gpa": -0.1}, "thermal_conductivity": {"method": "Calculated by the harmonic theory of Allen and Feldman, in r²SCAN+rVV10 without spin, by our plane-wave PAW DFT code. That relaxed the cell's atoms again at its volume, to 0.003 eV/Å, and found its force constants by perturbation theory, at 500 eV and the k-point (¼, ¼, ¼). They were interpolated to 4×4×4 wavevectors, with the long-ranged forces of the Born charges. A mode's diffusivity sums its couplings to the others by the heat flux, and we gave that sum's delta function a Gaussian's standard deviation of 1.1 meV, which is four spacings of the lower half of the modes. The modes have Bose–Einstein statistics, and the structure is frozen at every temperature. Anharmonicity, the long free paths of sound waves, any electrons' heat and a film's interfaces are left out.", "known_error": "It failed its check, and can read far too low. For 17 films of silicon nitride, silicon and carbon at room temperature, it gave a median 0.7 of the measured value, and 0.4 to 1.0 for eight in ten. It told them apart no better than one constant does. Hydrogenated silicon came out at a third of the measured value, and a bulk diamond-like carbon at under a tenth. Three carbon films read 0.8 to 1.5 at room temperature, and 0.4 to 0.9 at 100 K.", "at_300_k_w_per_m_k": 0.397, "along_x_y_and_z_at_300_k_w_per_m_k": [0.273, 0.448, 0.469], "by_temperature_w_per_m_k": {"100 K": 0.245, "150 K": 0.308, "200 K": 0.349, "250 K": 0.377, "300 K": 0.397, "400 K": 0.421, "500 K": 0.434, "600 K": 0.442}}, "dielectric_response": {"method": "Perturbation theory in r²SCAN+rVV10 by our DFT code, on a shifted 2×2×2 mesh, with the ions' part from the harmonic modes at Γ. One soft mode can dominate that part in a cell.", "known_error": "These weren't checked against measurements, and defect levels in a quenched cell's gap can inflate them. In 16 cells the electronic constant was a median 7% above that of a method in VASP, and the static one 11%.", "electronic_dielectric_constant": 7.4, "static_dielectric_constant": 8.7, "mean_born_charges_e": {"H": -0.51, "Si": 0.42}}, "run_times": ["r²SCAN+rVV10 relaxation, perturbation theory with a field and Allen–Feldman sums in our DFT code (146 atoms): 1,916 s on 16 vCPUs (AMD EPYC)."]}